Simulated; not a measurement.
{"formula": "C14H12ClNO2", "space_group": "P-1", "property": "orbital make-up of the electronic states", "method": {"name": "r²SCAN+rVV10, with Löwdin's projections of the states", "program": "our DFT code", "known_error": "In our tests on 61 crystals, our DFT code and VASP agreed within 0.05 eV on a centre and 1 point on a share nine times in ten, but another choice of orbitals often changes a share by 10 to 60% of itself, and typically moves a centre by 0.1 eV, or by 0.3 for an early metal's d and 0.7 for a metal's p."}, "notes": ["Our DFT code projects the states on free atoms' orbitals, made orthogonal by Löwdin's method, and our own script averages over energy, so counts and shares are approximate.", "A shell's centre is the mean energy of the middle 80% of its filled states, over all its element's atoms, and its marks are the means around their 10% and 90% points. Its count includes its share of the bonds, so a formally empty shell has one too.", "Energies are from the valence-band top, and states are counted down to −12 eV. A shell may have gaps between its marks, so its centre is a mean and needn't be a level. Weight in a distant band can pull a mark far out, and the centre too.", "The shares of the highest filled and the lowest empty state are means over any states that are degenerate with them. Those within 0.3 eV can differ, since a flatter band nearby can outweigh that state.", "The rest of the states lies in shells that aren't named, such as most elements' outer s, or in no orbital, as between the atoms.", "The remaining notes are on the crystal's structure and ground state.", "In a crystal of molecules, the gap in r²SCAN+rVV10 was typically 35 to 45% narrower than by G₀W₀ in our tests."], "caution": "Some of these results are doubtful; see the notes after them.", "values": {"filled_shells": {"C 2p": {"electrons_per_atom": 2.7, "centre_eV": -5.28, "lower_mark_eV": -9.4, "upper_mark_eV": -1.5}, "H 1s": {"electrons_per_atom": 0.6, "centre_eV": -6.16, "lower_mark_eV": -9.9, "upper_mark_eV": -3.8}, "O 2p": {"electrons_per_atom": 4.5, "centre_eV": -5.03, "lower_mark_eV": -9.0, "upper_mark_eV": -2.3}, "N 2p": {"electrons_per_atom": 3.6, "centre_eV": -5.9, "lower_mark_eV": -10.6, "upper_mark_eV": -0.4}, "Cl 3p": {"electrons_per_atom": 5.1, "centre_eV": -3.75, "lower_mark_eV": -7.0, "upper_mark_eV": -1.9}}, "shares_within_0.3_eV_of_the_valence_band_top_percent": {"C 2p": 66, "N 2p": 28, "O 2p": 3, "H 1s": 1, "Cl 3p": 1, "the rest": 2}, "shares_within_0.3_eV_of_the_conduction_band_bottom_percent": {"C 2p": 77, "O 2p": 17, "N 2p": 2, "H 1s": 1, "the rest": 4}, "shares_of_the_highest_filled_state_percent": {"C 2p": 65, "N 2p": 29, "O 2p": 2, "Cl 3p": 1, "H 1s": 1, "the rest": 1}, "shares_of_the_lowest_empty_state_percent": {"C 2p": 75, "O 2p": 18, "N 2p": 2, "the rest": 5}}, "structure": {"cell": {"a": 6.824, "b": 7.11, "c": 13.761, "alpha": 78.1, "beta": 72.96, "gamma": 67.42}, "sites": [["C", "2i", 0.0394, 0.3974, 0.3919], ["C", "2i", 0.1349, -0.025, 0.2399], ["C", "2i", -0.0292, 0.7437, 0.8876], ["C", "2i", 0.1545, 0.1549, 0.183], ["C", "2i", 0.1125, 0.543, 0.3171], ["C", "2i", 0.006, 0.1081, 0.7765], ["C", "2i", 0.1149, 0.8259, 0.901], ["C", "2i", 0.135, 0.0096, 0.8483], ["C", "2i", 0.1936, 0.2155, 0.4244], ["C", "2i", 0.1929, 0.5658, 0.5643], ["C", "2i", 0.3389, 0.4987, 0.2792], ["C", "2i", 0.2846, 0.1041, 0.8627], ["C", "2i", 0.415, 0.1751, 0.3861], ["C", "2i", 0.4859, 0.3196, 0.3139], ["H", "2i", -0.0419, 0.6018, 0.931], ["H", "2i", 0.2235, 0.9012, 0.299], ["H", "2i", 0.2649, 0.2193, 0.195], ["H", "2i", 0.1349, 0.1061, 0.4806], ["H", "2i", 0.1925, 0.2846, 0.6935], ["H", "2i", 0.1961, 0.2657, 0.8742], ["H", "2i", 0.3558, 0.0266, 0.9275], ["H", "2i", 0.3978, 0.6051, 0.2209], ["H", "2i", 0.4034, 0.6571, 0.4631], ["H", "2i", 0.3408, 0.709, 0.7164], ["H", "2i", 0.419, 0.0984, 0.7949], ["H", "2i", 0.4676, 0.9659, 0.5881], ["O", "2i", 0.2407, 0.7057, 0.4919], ["O", "2i", 0.3405, 0.4132, 0.5922], ["N", "2i", 0.0368, 0.2847, 0.7186], ["Cl", "2i", 0.2807, 0.6845, -0.015]], "relaxed_in": "r²SCAN+rVV10", "starting_structure": "a measured one from the Crystallography Open Database"}, "ground_state": {"method": "r²SCAN+rVV10", "program": "our DFT code", "energy_above_hull_meV_per_atom": 210, "magnetic_order": "none"}, "notes_on_the_results": {"notes": ["What a shell has below the lowest energy that is counted, as in the 2s bands of N, O and F, is left out, so its count can be short. That limit may run through a band here, so the marks and centres of N 2p may depend on it.", "The remaining notes are on the crystal's structure and ground state.", "The crystal's relaxation moved far from the starting structure."]}, "run_times": {"this_property": ["Our DFT code, r²SCAN+rVV10 single point with density of states (60 atoms, 48 k-points, 405-point k-mesh for the density of states): 79 s on 16 vCPUs (AMD EPYC)."]}}